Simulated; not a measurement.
{"step": "CH3* → CH2* + H*", "covered_by": "CH3*, 8 in the cell, or 6.5 a nm²", "face": "tetragonal MoSi₂(112)", "about": "Part of a network of reactions for the thermal atomic layer deposition of MoSi2 on itself. The slab was cut from the crystal at rev-vdW-DF2's lattice (a = 3.215, c = 7.867 Å), and is 8.3 Å thick, with its lowest 57% of atoms held and Si outermost. In rev-vdW-DF2 it had the lowest surface energy of 19 endings of 9 low-index faces that aren't polar, each in its smallest cell, at chemical potentials midway between those of the film's equilibria with its two neighbouring solids. In rev-vdW-DF2's tests of this slab with Cl, CO and an adatom, a finer k-mesh than the energies' moved an energy of adsorption by up to 0.02 eV (1.8%), a wider cell (where the site was the same) by 0.03 eV (2.3%), and more held layers by 0.09 eV (7.4%), where the percentages are of those energies' mean size. Its outer atoms shift off their symmetric places, in patterns that lie within 0.02 eV a cell of one another. The film is taken to be this form of the crystal, though it may grow in another, or be amorphous.", "method": "Plane-wave PAW DFT in our DFT code. rev-vdW-DF2 made the structures and vibrations, from starts that learned potentials proposed, and r²SCAN+rVV10, optB88-vdW and RPBE are single points on those structures. optB88-vdW is close kin to rev-vdW-DF2, so their agreement shows little. RPBE has no dispersion, so it binds large fragments too weakly, to the slab and to each other. A star marks what is adsorbed. Energies are electronic, with no zero-point energy unless they say so. PET-MAD ran with D3 dispersion. The slab is Mo24Si60, with its lowest 48 atoms held, in a cell of 1.24 nm² by 25 Å, with a dipole correction. Its k-mesh is 2×2 shifted for structures and 3×3 for energies, which are extrapolated from a Gaussian smearing of 0.2 eV. Each energy had a search for lower electronic states. rev-vdW-DF2's also tested for a magnet, and the other methods have spin only where it found one. In a bond or a structure the slab's atoms are marked (s) and the layer's (l), and z is from the slab's highest atom under the layer alone. Atoms count as bonded within 1.22 times the sum of their covalent radii plus 0.1 Å, and hollows of different stacking aren't told apart. Wavenumbers are with the slab held still, so by the reduced mass the stretch of a bond to one of its atoms is too low, by up to about half where that atom is much the lighter. The layer is held still too, so the stretch of a heavy atom's bond to one of its light atoms can be several times too low. The layer's copies are spectators, and whatever the equation names is added to them. Every structure has that same count, which stay whole on the slab but are arranged anew, and its energy is taken against the layer alone, as its own search arranged it, which needn't be the lowest way. What is added can squeeze the spectators into the rest of a small cell, which can cost more than on a wide face at this coverage. Only a metal atom that is added, bare or in a complex, may bond to spectators, and not if one of its ligands is their like. Any other bond to one counts as another species, and so as another step. Whether such a layer would form, or last at a process's temperature, isn't tested here. Each reactant and product is at its lowest found, in a cell of its own with the whole layer.", "the_layer_alone_in_rev-vdW-DF2": {"copies_by_their_bonds": {"C to 1 Si": 7, "C to 1 Mo and 1 Si; H to 1 Mo": 1}, "it_rebuilds_the_face": "It moves atoms of the slab by up to about 1.2 Å."}, "search": "The learned potential PET-MAD began 18 scans and 40 guesses with the bonds half made, tried tops in 64 further arrangements of the spectators, and refined the lowest. DFT tried 2 of its lowest paths, and a lower one may exist. Moves between sites, of the spectators too, are taken to be faster than the step.", "known_errors": ["Against 15 barriers of small molecules on Ru, Rh, Ir and NiAl, derived from measurements (three are those of functionals that match molecular beams, one of them RPBE), the mean absolute error was 0.41 eV (46% of the mean size) in rev-vdW-DF2, 0.50 (55%) in r²SCAN+rVV10, 0.35 (39%) in optB88-vdW and 0.16 (18%) in RPBE. On average rev-vdW-DF2 put the 7 from the gas 0.56 eV (77%) too low, the 5 splittings on the surface 0.29 eV (31%) too low and the 3 recombinations 0.28 eV (22%) too high. In rev-vdW-DF2, 29 differences between them of over 0.2 eV (0.87 on average) were 58% off, and 86% had the right sign. So rev-vdW-DF2 missed our pass mark (0.2 eV and 25%, with differences under 50% off and 85% right in sign). RPBE met it. Trends between faces are barely tested. No measured case had a halogen, a precursor or a large ligand, or was on Mo or a silicide.", "That check is of clean faces. Among spectators only two values were checked, water's binding among O on Ru and CO's barrier to burning among O on Rh (with 0.44 of a layer, against the measured 0.5), and the mean absolute error was 0.18 eV (20% of the mean size) in rev-vdW-DF2, 0.33 (37%) in r²SCAN+rVV10, 0.18 (21%) in optB88-vdW and 0.27 (30%) in RPBE. These are too few for a pass.", "A lower arrangement may exist. A fragment that is no step's reactant has seldom had such a start.", "Of 161 random states and tops on covered faces, a search twice as long from another seed found one lower by over 0.1 eV for 29 (18%), by 1.12 eV at most, and only a higher one for 25. It found one for 1 of the 2 that had none.", "In 14 random cases with no spin in the narrower cells, VASP's r²SCAN+rVV10 gave the saddles' heights over their two ends within 0.008 eV of this program's on average (1.0% of their mean size), and 0.04 eV at worst."], "outcome": "The top is a saddle that was converged on DFT's forces, with a negative curvature along its mode. DFT relaxations from its two sides gave the structures before and after it. Those could stop at 0.05 eV/Å, so either may be a shelf and no true minimum.", "top_above_the_reactants_eV": {"covered": {"rev-vdW-DF2": 0.48, "optB88-vdW": 0.56, "RPBE": 0.6}, "clean": {"rev-vdW-DF2": 1.49, "r²SCAN+rVV10": 1.53, "optB88-vdW": 1.57, "RPBE": 1.73}}, "top_above_the_products_eV": {"covered": {"rev-vdW-DF2": 1.04, "r²SCAN+rVV10": 1.02, "optB88-vdW": 0.99, "RPBE": 1.06, "range": "0.07 eV, 7% of their mean size (0.05 eV without RPBE)"}, "clean": {"rev-vdW-DF2": 1.04, "r²SCAN+rVV10": 1.11, "optB88-vdW": 1.11, "RPBE": 1.13}}, "reaction_energy_eV": {"covered": {"rev-vdW-DF2": -0.56, "optB88-vdW": -0.43, "RPBE": -0.46, "signs": "agree"}, "clean": {"rev-vdW-DF2": 0.45, "r²SCAN+rVV10": 0.42, "optB88-vdW": 0.46, "RPBE": 0.61}}, "rise_of_the_top_from_the_clean_face_eV": {"rev-vdW-DF2": 0.41, "r²SCAN+rVV10": 0.34, "optB88-vdW": 0.35, "RPBE": 0.76, "range": "0.42 eV, 90% of their mean size (0.07 eV without RPBE)", "signs": "agree"}, "rates": {"about": "By transition-state theory, at kT/h over the highest in free energy of the top and the two sides, with no tunnelling, diffusion or count of equivalent paths. Where two fragments meet, a constant is per site, and is to be multiplied by both coverages. The adsorbate's atoms vibrate harmonically on a rigid slab, with imaginary modes and those under 50 cm⁻¹ raised to that, which understates the entropy of what is loosely bound. They leave out the layer's own vibrations and the entropy of its arrangements.", "°C": [200, 300, 400], "forward": {"rev-vdW-DF2_zero_point_change_to_the_top_eV": -0.13, "rev-vdW-DF2_prefactor_over_the_top_at_300_°C_per_s": "1.6e+12", "log10_rate_constant_per_s": {"rev-vdW-DF2": [8.5, 9.2, 9.7], "r²SCAN+rVV10": [10.5, 10.8, 11.1], "optB88-vdW": [7.6, 8.5, 9.0], "RPBE": [7.2, 8.1, 8.7], "range": [3.3, 2.7, 2.4], "range_without_RPBE": [2.9, 2.3, 2.1]}}, "backward": {"rev-vdW-DF2_zero_point_change_to_the_top_eV": 0.01, "rev-vdW-DF2_prefactor_over_the_top_at_300_°C_per_s": "1.2e+13", "log10_rate_constant_per_s": {"rev-vdW-DF2": [1.8, 3.8, 5.2], "r²SCAN+rVV10": [2.0, 4.0, 5.4], "optB88-vdW": [2.4, 4.3, 5.6], "RPBE": [1.6, 3.7, 5.1], "range": [0.8, 0.6, 0.5], "range_without_RPBE": [0.6, 0.5, 0.4]}}}, "in_rev-vdW-DF2": {"apart": {"CH3*": "C to 1 Si", "CH2*": "C to 1 Mo and 2 Si; H to 1 Mo", "H*": "H to 1 Mo"}, "along_the_path": {"before": {"eV_against_the_top_on_the_structures_mesh": -0.57, "parting_C1–H2_Å": 1.13, "bonded": "C to 1 Si; H to 1 Mo"}, "top": {"eV_against_the_top_on_the_structures_mesh": 0.0, "parting_C1–H2_Å": 1.61, "bonded": "C to 1 Mo and 1 Si; H to 1 Mo and 1 Si"}, "after": {"eV_against_the_top_on_the_structures_mesh": -0.16, "parting_C1–H2_Å": 2.14, "bonded": "C to 1 Mo and 1 Si; H to 1 Mo and 1 Si"}}, "at_the_top": {"bonds_to_the_slab_Å": {"C1–Si(s)": [1.89], "C1–Mo(s)": [2.4], "H2–Mo(s)": [1.76], "H2–Si(s)": [1.87]}, "own_bonds_Å": {"C1–H3": 1.1, "C1–H4": 1.11}, "bader_charge_e": -1.14, "bader_charges_e": {"C1": -0.92, "H2": -0.23, "H3": 0.01, "H4": -0.01}, "work_function_eV": {"the_layer_alone": 4.03, "with_it": 3.98}, "wavenumbers_cm-1": "782i 188 397 451 581 598 912 1061 1329 1826 2855 2942", "to_the_nearest_spectators_Å": ["H2–C(l) 2.55", "H3–H(l) 2.59", "H4–H(l) 2.85"], "structure_Å": "C1 0.00 0.00 0.56; H2 1.46 -0.08 -0.12; H3 -0.31 0.94 1.05; H4 0.62 -0.52 1.32; Mo(s) 0.87 0.78 -1.54; Si(s) -1.54 -1.07 0.37; Si(s) 3.22 -0.17 -0.74; C(l) 3.67 0.38 1.07; H(l) 1.24 2.70 2.16; H(l) -0.06 -3.13 2.26"}}, "doubts": ["Some of these results are doubtful; see the notes after them."], "notes_on_the_results": {"doubts": ["CH3*, with the layer, moves an atom of the slab by about 0.78 Å, so it doesn't simply lie on the face as that was cut.", "CH2*, with the layer, moves an atom of the slab by about 0.82 Å, so it doesn't simply lie on the face as that was cut.", "H*, with the layer, moves an atom of the slab by about 1.35 Å, so it doesn't simply lie on the face as that was cut.", "In rev-vdW-DF2 2 of 5 starts of H* didn't stay as they were. The lowest of those moved an atom of the surface by 1.9 Å, 0.02 eV below the given state, which may be short-lived.", "The top, with the layer, moves an atom of the slab by about 1.36 Å, so it doesn't simply lie on the face as that was cut.", "The clean face's top moves distant atoms of the slab by up to 0.49 Å, so its energy may include a change of the face itself."]}, "run_times": ["a search for a fragment's layers with the learned potential PET-MAD (156 atoms): 6,639 s on 16 vCPUs (AMD EPYC).", "anneals by molecular dynamics, and relaxations with a learned potential, and not DFT (116 atoms): 93 s on one shared H100.", "relaxations with a learned potential, and not DFT (116 atoms): 1 s on one shared H100.", "rev-vdW-DF2 relaxation of a slab in our DFT code, 5 runs (116 atoms): 142 to 481 s each on 16 vCPUs (AMD EPYC, Intel Xeon).", "rev-vdW-DF2 single point on a slab in our DFT code, with a search for lower electronic states, 3 runs (116 to 120 atoms): 53 to 665 s each on 16 vCPUs (AMD EPYC, Intel Xeon).", "a search for a fragment's poses with the learned potential PET-MAD (88 atoms): 159 s on 16 vCPUs (AMD EPYC).", "a search for a step's saddles with the learned potential PET-MAD, 2 runs (88 to 120 atoms): 1,491 to 1,774 s each on 16 vCPUs (AMD EPYC).", "a search for a fragment's poses among spectators with the learned potential PET-MAD (120 atoms): 826 s on 16 vCPUs (AMD EPYC).", "rev-vdW-DF2 search for a saddle and its ends in our DFT code, with the learned potential PET-MAD choosing the steps (120 atoms): 387 s on 16 vCPUs (AMD EPYC).", "r²SCAN+rVV10 single point on a slab in our DFT code, with a search for lower electronic states, 2 runs (116 to 120 atoms): 116 to 146 s each on 16 vCPUs (AMD EPYC).", "optB88-vdW single point on a slab in our DFT code, with a search for lower electronic states, 2 runs (116 to 120 atoms): 45 to 69 s each on 16 vCPUs (AMD EPYC).", "RPBE single point on a slab in our DFT code, with a search for lower electronic states, 2 runs (116 to 120 atoms): 39 to 41 s each on 16 vCPUs (AMD EPYC).", "rev-vdW-DF2 force constants of an adsorbate by finite differences in our DFT code (120 atoms): 326 s on 16 vCPUs (AMD EPYC)."]}